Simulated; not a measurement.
{"formula": "EuMnO3", "space_group": "Pnma", "property": "relaxed structure and ground state", "method": {"name": "LDA", "program": "dft", "in_general": "The crystal is relaxed with density functional theory in a plane-wave PAW code, using LDA, the local density approximation, with spin. DFT starts from a learned potential's guess (PET-MAD or PET-OMat) where that lies near the starting structure, and from the starting structure too where the guess goes far. A few collinear magnetic orders are tried wherever a moment survives, and the relaxation keeps the starting symmetry unless such an order lowers it. All this is at 0 K, for perfectly ordered crystals, without zero-point energy, spin–orbit coupling, a Hubbard U or long-range dispersion forces.", "caveats": ["The ground state's runs didn't search the filling of the open d or f shell, so a state of lower energy, perhaps with a gap, may have been missed.", "Its PAW files were made for PBE, and in tests two programs' LDA formation energies typically differed by 0.01 eV per atom, and by 0.02 in oxides."]}, "notes": ["Eu's 4f electrons are in the valence. Functionals often place such levels poorly, and we haven't tested LDA on them."], "caution": "Some of these results are doubtful; see the notes after them.", "values": {"volume_Å3_per_atom": 10.33, "density_g_per_cm3": 8.2, "formation_energy_eV_per_atom": -2.745, "band_gap_eV": 0.0, "magnetic_order": "ferrimagnetic", "net_spin_moment_μB_per_formula_unit": 3.61, "largest_atomic_spin_moment_μB": 6.21}, "structure": {"cell": {"a": 5.267, "b": 7.438, "c": 5.272}, "sites": [["Eu", "4c", 0.0328, 0.25, 0.4938], ["Mn", "4a", 0, 0, 0], ["O", "4c", 0.4939, 0.25, 0.5638], ["O", "8d", 0.2183, 0.5337, 0.7181]], "relaxed_in": "LDA", "starting_structure": "a measured one from the Crystallography Open Database", "before_relaxation": {"space_group": "Pnma", "cell": {"a": 5.866, "b": 7.448, "c": 5.34}, "sites": [["Eu", "4c", 0.0759, 0.25, 0.4841], ["Mn", "4a", 0, 0, 0], ["O", "4c", 0.47, 0.25, 0.6], ["O", "8d", 0.1746, 0.5487, 0.7065]]}}, "measured": ["Measured at an unlisted temperature: a = 5.866 Å, b = 7.448 Å and c = 5.340 Å (Mori et al., Materials Letters 54, 238, 2002; COD 1531803). The relaxed volume is 11.5% smaller. In the measured cell, the relaxed fractional coordinates put every atom within 0.29 Å of its measured place."], "notes_on_the_results": {"notes": ["Relaxed EuMnO₃: space group Pnma, 20 atoms in the primitive cell, 10.33 Å³ per atom, 8.20 g/cm³", "Neighbours: Eu has 10 O at 2.34 to 2.95 Å [2 more O at 3.08 Å]. Mn has 6 O (4 at 1.89 and 2 at 1.90 Å) [MnO₆ octahedron]. O1 has 2 Mn at 1.89 Å (159° apart) and 4 Eu (2 at 2.34 to 2.46 and 2 at 2.86 to 2.95 Å). O2 has 2 Mn at 1.89 and 1.90 Å (159° apart) and 3 Eu (1 at 2.36, 1 at 2.53 and 1 at 2.61 Å). The shortest Eu–Mn distance is 3.08 Å, Eu–Eu 3.68 Å and Mn–Mn 3.72 Å.", "DFT ends in this structure both from the starting structure and from a learned potential's guess.", "Formation energy: −2.745 eV per atom, from bcc Eu (space group Im-3m, antiferromagnetic in LDA), α-Mn (space group I-43m) and O₂ molecules.", "A moment of about 6 μB marks Eu as trivalent, or nearly so. The real trivalent ion has no moment in its ground state, since its orbital moment, which is left out here, cancels its spin. Functionals also tend to put its one empty majority-spin 4f level too low, which can make a gap far too narrow.", "Magnetism: ferrimagnetic, with a net moment of 3.61 μB per formula unit (μ₀M = 0.815 T). Spins are opposed in all of the Eu–Mn pairs at 3.08 Å and in all at 3.20 Å. The pairs of Mn spins that O bridges at over 140° are Mn–O–Mn at 3.72 Å (159°). The moments within atomic spheres, whose radii are about 0.4 of each atom's shortest bond and so grow with it, are Eu 6.21, Mn −2.21, O1 −0.09, O2 −0.09 μB.", "This is the lowest state found from 46 collinear starts. On the structure relaxed from parallel spins, rougher runs with fewer k-points give the states these energies in meV per Eu or Mn atom, by the share of pairs that are opposed: this order (none of Mn–Mn at 3.74 Å, none of Eu–Eu at 3.70 Å and all of Eu–Mn at 3.11 Å), −69; half of Mn–Mn at 3.74 Å, none of Eu–Eu at 3.70 Å and 3/4 of Eu–Mn at 3.11 Å, −47; none of Mn–Mn at 3.74 Å, half of Eu–Eu at 3.70 Å and 3/4 of Eu–Mn at 3.11 Å, −47; all of Mn–Mn at 3.74 Å, none of Eu–Eu at 3.70 Å and half of Eu–Mn at 3.11 Å, −24; parallel, 0. With each relaxed and with the full k-points, this state lies 72 meV per Eu or Mn atom below parallel spins. The list leaves out further states, from −37 up.", "Band gap (LDA): none, so it is a metal. The density of states at the Fermi level, averaged over about 0.1 eV, is 1.13 per eV per atom. Its spin polarisation is 75%, in favour of the majority spin. It isn't a half-metal: the minority spin has a gap of 0.44 eV, but the Fermi level lies 0.29 eV above it."], "on_the_method": {"caveats": ["A moment of about 6 μB marks Eu as trivalent, or nearly so. The real trivalent ion has no moment in its ground state, since its orbital moment, which is left out here, cancels its spin. Functionals also tend to put its one empty majority-spin 4f level too low, which can make a gap far too narrow."]}}, "run_times": {"this_calculation": ["LDA single point, 32 runs (20 atoms, spin-polarised): from 15 s to 1.9 min (both of those: 96 k-points, light settings) on 4 vCPUs, summing to 18 min.", "LDA single point, 18 runs (spin-polarised): from 9 s to 57 s (both of those: 20 atoms, 96 k-points, light settings) on 16 vCPUs (AMD EPYC), summing to 5.0 min.", "LDA relaxation, 6 runs (20 atoms, spin-polarised): from 12 s (72 k-points, 7 steps) to 23 s (200 k-points, 7 steps) on 16 vCPUs (AMD EPYC), summing to 1.7 min.", "LDA single point with band energies, 2 runs (20 atoms, 420 k-points, spin-polarised): 17 s (bands at 40 k-points) and 40 s (bands at 205 k-points) on 16 vCPUs (AMD EPYC).", "Together these used 3.2 vCPU-hours."]}}